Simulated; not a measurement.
{"formula": "Sb2S6O21", "space_group": "P-1", "property": "surface energy and band edges", "of": {"face": "(0 1 1)", "termination": "2 O, with O at 0.36 Å beneath it as cut"}, "method": {"name": "r²SCAN+rVV10 on a slab, with HSE06 for the band edges that are marked so", "program": "dft", "known_error": "In our tests on ten faces, ionisation energies were on average 0.4 eV off in HSE06 and 0.8 in r²SCAN, and up to 1.1 and 1.7 too low (MgO), and seven faces' affinities 0.3 and 0.4 eV off on average, and up to 0.9 and 1.2; the surface energy is untested."}, "notes": ["The band edges are the crystal's own, and leave out the face's states in the gap.", "Layers, chains or molecules can stay where the learned potential left them, with forces under the limit, so the outer atoms' moves are unsure.", "The slab is bare and stoichiometric. A learned potential (PET-OMat) chose its cut and starting positions, from which r²SCAN+rVV10 relaxed it, with its middle held. A reconstruction may have been missed.", "The remaining notes are on the crystal's structure and ground state.", "The gap in r²SCAN+rVV10 is typically 20 to 30% too narrow, by our tests.", "With spin–orbit coupling a gap in r²SCAN+rVV10 is usually too narrow, so it needn't be nearer the real one than the gap without."], "caution": "The crystal's structure or ground state is in some doubt; see the notes after the results.", "values": {"surface_energy_J_per_m2": 0.27, "ionisation_energy_eV": 8.81, "electron_affinity_eV": 3.82, "ionisation_energy_hse06_eV": 9.5, "electron_affinity_hse06_eV": 3.52, "gap_at_face_eV": 4.12, "filled_surface_states_above_valence_top_eV": 0.53, "empty_surface_states_below_conduction_bottom_eV": 0.34, "tensile_surface_stress_averaged_over_directions_N_per_m": -0.1, "outer_atoms_move_out_from_slab_middle_A": {"O": {"least": -0.18, "greatest": 0.12}}}, "structure": {"cell": {"a": 6.625, "b": 9.602, "c": 12.172, "alpha": 87.78, "beta": 83.79, "gamma": 83.77}, "sites": [["Sb", "2i", 0.211, 0.4079, 0.2856], ["Sb", "2i", 0.2356, 0.0819, 0.7436], ["S", "2i", 0.0878, 0.3231, 0.9243], ["S", "2i", 0.1097, 0.7005, 0.4563], ["S", "2i", 0.2863, 0.0247, 0.2078], ["S", "2i", 0.3464, 0.4357, 0.7556], ["S", "2i", 0.4301, 0.8091, 0.9096], ["S", "2i", 0.4722, 0.7721, 0.5469], ["O", "2i", 0.0026, 0.2937, 0.4357], ["O", "2i", 0.0548, 0.3405, 0.0404], ["O", "2i", 0.0667, 0.6255, 0.1454], ["O", "2i", 0.0818, 0.8239, 0.3876], ["O", "2i", 0.0891, 0.5694, 0.4009], ["O", "2i", 0.1129, 0.9655, 0.176], ["O", "2i", 0.1753, 0.1752, 0.8983], ["O", "2i", 0.2331, 0.5619, 0.7216], ["O", "2i", 0.2485, 0.1334, 0.2879], ["O", "2i", 0.272, 0.8993, 0.8556], ["O", "2i", 0.287, 0.4109, 0.8865], ["O", "2i", 0.299, 0.311, 0.7024], ["O", "2i", 0.3269, 0.8427, 0.6272], ["O", "2i", 0.3511, 0.6753, 0.4738], ["O", "2i", 0.3797, 0.7828, 0.0238], ["O", "2i", 0.3799, 0.092, 0.0929], ["O", "2i", 0.4093, 0.1442, 0.5287], ["O", "2i", 0.4009, 0.3499, 0.4057], ["O", "2i", 0.4305, 0.562, 0.2495], ["O", "2i", 0.448, 0.9139, 0.2375], ["O", "2i", 0.4889, 0.311, 0.1562]], "relaxed_in": "r²SCAN+rVV10", "starting_structure": "a measured one from the Crystallography Open Database", "slab": {"atoms": 174, "thickness_A": 22.8, "surface_cell": {"a": 6.63, "b": 15.21, "gamma": 91.0}}}, "ground_state": {"method": "r²SCAN+rVV10", "program": "dft", "energy_above_hull_meV_per_atom": 0, "magnetic_order": "none"}, "notes_on_the_results": {"notes": ["The cut breaks 2.0 Sb–O (2.42 Å) bonds per nm², besides 4.0 Sb–O (2.62 to 2.72 Å) contacts, for the two new faces together.", "The values leave out spin–orbit coupling, which takes the crystal's gap from 4.99 to 4.83 eV, and can move both band edges.", "The remaining notes are on the crystal's structure and ground state.", "The ground state's band edges weren't searched for again with spin–orbit coupling, so its gap with that may be too wide."]}, "run_times": {"this_property": ["The learned potential PET-OMat, first guess at the structure, which DFT may not use (58 atoms): 25 s on 4 vCPUs (AMD EPYC).", "The learned potential PET-OMat, screening and relaxations of candidate slabs, 5 runs: from 10 s (at most 128 atoms) to 16 min (at most 128 atoms, 8 faces) on 16 vCPUs, summing to 48 min.", "r²SCAN+rVV10 relaxation in a fixed cell, 6 runs (cell with vacuum): from 22 s (58 atoms, 6 k-points, 8 steps) to 7.5 min (232 atoms, 3 k-points, 12 steps) on 16 vCPUs, summing to 23 min.", "r²SCAN+rVV10 single point, 12 runs: from 9 s (58 atoms, 24 k-points) to 2.2 min (174 atoms, 4 k-points, cell with vacuum) on 16 vCPUs, summing to 11 min.", "r²SCAN+rVV10 single point with band energies, 5 runs: from 6 s (58 atoms, 12 k-points, bands at 1 k-point) to 5.2 min (232 atoms, 4 k-points, bands at 11 k-points, cell with vacuum) on 16 vCPUs, summing to 8.5 min.", "HSE06 single point with band energies (58 atoms, 8 k-points, bands at 4 k-points): 53 s on 32 vCPUs (AMD EPYC).", "HSE06 single point, 3 runs (cell with vacuum): from 81 s (58 atoms, 4 k-points) to 3.1 min (174 atoms, 2 k-points) on 16 vCPUs, summing to 5.8 min.", "Together these used 26 vCPU-hours.", "These runs were for 3 cuts of its faces together."]}}